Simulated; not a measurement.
{"fragment": "SiBr3CH3", "formula": "SiCH3Br3", "face": "tetragonal MoSi₂(112)", "about": "Part of a network of reactions for the thermal atomic layer deposition of MoSi2 on itself. The slab was cut from the crystal at rev-vdW-DF2's lattice (a = 3.215, c = 7.867 Å), and is 8.3 Å thick, with its lowest 57% of atoms held and Si outermost. In rev-vdW-DF2 it had the lowest surface energy of 19 endings of 9 low-index faces that aren't polar, each in its smallest cell, at chemical potentials midway between those of the film's equilibria with its two neighbouring solids. In rev-vdW-DF2's tests of this slab with Cl, CO and an adatom, a finer k-mesh than the energies' moved an energy of adsorption by up to 0.02 eV (1.8%), a wider cell (where the site was the same) by 0.03 eV (2.3%), and more held layers by 0.09 eV (7.4%), where the percentages are of those energies' mean size. Its outer atoms shift off their symmetric places, in patterns that lie within 0.02 eV a cell of one another. The film is taken to be this form of the crystal, though it may grow in another, or be amorphous.", "method": "Plane-wave PAW DFT. rev-vdW-DF2 made the structures and vibrations, from starts that learned potentials proposed, and r²SCAN+rVV10, optB88-vdW and RPBE are single points on those structures. optB88-vdW is close kin to rev-vdW-DF2, so their agreement shows little, and RPBE has no dispersion, so it binds large fragments too weakly. A star marks what is adsorbed. Each fragment is alone in its cell on a clean face, where a film that grows is crowded and rough. Energies are electronic, with no zero-point energy unless they say so. The slab is Mo24Si60, with its lowest 48 atoms held, in a cell of 1.24 nm² by 27.5 Å, with a dipole correction. Its k-mesh is 2×2 shifted for structures and 3×3 for energies, which are extrapolated from a Gaussian smearing of 0.2 eV. Each energy had a search for lower electronic states. rev-vdW-DF2's also tested for a magnet, and the other methods have spin only where it found one. Free molecules and solids were relaxed in rev-vdW-DF2 too, in cells and meshes of their own, and each method has one cutoff for them and the slab. Atoms count as bonded within 1.22 times the sum of their covalent radii plus 0.1 Å, and hollows of different stacking aren't told apart. Wavenumbers are with the slab held still, so by the reduced mass the stretch of a bond to one of its atoms is too low, by up to about half where that atom is much the lighter.", "search": "The learned potential PET-MAD relaxed 112 starts, which were made by bringing the free molecule down onto the face, so a form that lies behind a barrier isn't among them. It then tried 96 changes to the lowest. Another learned potential relaxed 144 more starts. DFT relaxed 5 of the proposed structures.", "known_errors": ["Against 9 binding energies of H, O and small molecules on Ru, Rh and Ir, derived from measurements, the mean absolute error was 0.33 eV (29% of the mean size) in rev-vdW-DF2, 0.49 (43%) in r²SCAN+rVV10, 0.33 (29%) in optB88-vdW and 0.29 (25%) in RPBE. In rev-vdW-DF2, all of them were too strong. RPBE's error is mostly that of NH₃ and two alkanes, which it binds too weakly or not at all. In rev-vdW-DF2, 7 differences between them of over 0.2 eV (0.61 on average) were 25% off, and 100% had the right sign. So rev-vdW-DF2 missed our pass mark (0.2 eV and 25%, with differences under 50% off and 85% right in sign). Trends between faces are barely tested. No measured case had a halogen, a precursor or a large ligand, or was on Mo or a compound.", "A random 75 early fragments were searched again, about three times as hard and from another seed. In rev-vdW-DF2 that found a state over 0.1 eV lower (3% of a mean formation energy) in 6 of them, by at most 0.8 eV. The larger ones among them had had about 50 to 65 starts on PET-MAD, where later ones have 112."], "adsorption_energy_eV": {"reaction": "SiBr3CH3(g) → SiBr3CH3*", "rev-vdW-DF2": -0.54, "r²SCAN+rVV10": -0.56, "optB88-vdW": -0.64, "RPBE": 0.22, "range": "0.86 eV, 176% of their mean size (0.10 eV without RPBE)", "signs": "differ, but only by RPBE's"}, "formation_energy_eV": {"reaction": "CH4(g) + SiH4(g) + 3 HBr(g) → SiBr3CH3* + 4 H2(g)", "rev-vdW-DF2": -2.78, "r²SCAN+rVV10": -2.91, "optB88-vdW": -2.97, "RPBE": -1.65, "range": "1.32 eV, 51% of their mean size (0.19 eV without RPBE)", "signs": "agree"}, "desorption": {"about": "Whole, by detailed balance with an ideal gas, assuming that every collision sticks with no barrier, on 15 sites a nm². It may react sooner. The adsorbate's atoms vibrate harmonically on a rigid slab, with imaginary modes and those under 50 cm⁻¹ raised to that, which understates the entropy of what is loosely bound.", "°C": [200, 300, 400], "rev-vdW-DF2_zero_point_change_on_adsorbing_eV": 0.01, "free_energy_of_adsorption_at_10_Pa_eV": {"rev-vdW-DF2": [0.76, 1.02, 1.27], "r²SCAN+rVV10": [0.74, 1.0, 1.25], "optB88-vdW": [0.65, 0.91, 1.16]}, "log10_rate_constant_per_s": {"rev-vdW-DF2": [11.8, 12.6, 13.1], "r²SCAN+rVV10": [11.6, 12.4, 13.0], "optB88-vdW": [10.6, 11.6, 12.3], "range": [1.2, 1.0, 0.8]}, "unbound_at_this_structure_or_too_weakly_bound_for_a_rate_in": ["RPBE"]}, "in_rev-vdW-DF2": {"bonded": "no bond to the slab", "bonds_to_the_slab_Å": "none, and the nearest contact is 3.15 Å", "own_bonds_Å": {"C1–H2": 1.1, "C1–H3": 1.1, "C1–H4": 1.1, "C1–Si5": 1.85, "Si5–Br6": 2.22, "Si5–Br7": 2.25, "Si5–Br8": 2.23}, "bader_charge_e": -0.01, "bader_charges_e": {"C1": -0.75, "H2": 0.04, "H3": 0.04, "H4": 0.04, "Si5": 2.56, "Br6": -0.65, "Br7": -0.64, "Br8": -0.66}, "work_function_eV": {"clean": 4.58, "with_it": 4.45}, "largest_move_of_a_slab_atom_Å": 0.05, "wavenumbers_cm-1": "3 12 16 25 29 34 97 99 146 168 172 181 298 422 446 719 786 792 1233 1389 1391 2935 3017 3035", "structure_Å": "C1 0.00 0.00 3.35; H2 0.90 0.55 3.64; H3 -0.13 0.08 2.26; H4 -0.87 0.44 3.85; Si5 0.16 -1.78 3.82; Br6 0.33 -2.02 6.02; Br7 -1.65 -2.91 3.13; Br8 1.94 -2.73 2.86"}, "run_times": ["a search for a fragment's poses with the learned potential PET-MAD (92 atoms): 768 s on 16 vCPUs (AMD EPYC).", "relaxations with a learned potential, and not DFT (92 atoms): 21 s on one shared H100.", "rev-vdW-DF2 relaxation of a slab, 6 runs (84 to 92 atoms): 23 to 306 s each on 16 vCPUs (AMD EPYC).", "rev-vdW-DF2 single point on a slab, with a search for lower electronic states, 3 runs (84 to 92 atoms): 18 to 370 s each on 16 vCPUs (AMD EPYC).", "r²SCAN+rVV10 single point on a slab, with a search for lower electronic states, 2 runs (84 to 92 atoms): 123 to 192 s each on 16 vCPUs (AMD EPYC).", "optB88-vdW single point on a slab, with a search for lower electronic states, 2 runs (84 to 92 atoms): 34 to 46 s each on 16 vCPUs (AMD EPYC).", "RPBE single point on a slab, with a search for lower electronic states, 2 runs (84 to 92 atoms): 23 to 56 s each on 16 vCPUs (AMD EPYC).", "rev-vdW-DF2 force constants of an adsorbate by finite differences in the DFT code, 2 runs (92 atoms): 317 to 460 s each on 16 vCPUs (AMD EPYC)."]}